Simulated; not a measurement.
{"formula": "WO3", "space_group": "P6_3/mcm", "property": "a calculation that gave no result", "of": {"calculation": "a search for hops in a learned potential", "settings": {"ion": "O", "by": "interstitial"}}, "method": {"name": "a search for hops in a learned potential, for the crystal as relaxed in r²SCAN", "program": "UPET 0.3.1, and the DFT code"}, "notes": ["The remaining notes are on the crystal's structure and ground state.", "The gap in r²SCAN is typically 20 to 30% too narrow, by our tests."], "caution": "The crystal's structure or ground state is in some doubt; see the notes after the results.", "structure": {"cell": {"a": 7.453, "c": 7.498}, "sites": [["W", "6g", 0.464, 0, 0.25], ["O", "6f", 0.5, 0, 0], ["O", "12j", 0.2076, 0.7841, 0.25]], "relaxed_in": "r²SCAN", "starting_structure": "a calculated one from the Materials Project"}, "ground_state": {"method": "r²SCAN", "program": "dft", "energy_above_hull_meV_per_atom": 15, "magnetic_order": "none"}, "notes_on_the_results": {"notes": ["No barrier is given for interstitial O, since the learned potential PET-MAD lets the extra O bond to another, as a neutral atom would and an ion wouldn't, so it may have missed the ion's own hops. So DFT had no sound path to calculate. The search ran in the learned potential PET-MAD, in a supercell of 72 atoms that repeats every 10.6 Å, with the crystal's lattice held. The interstitial and its saddles were then relaxed again in a cell of 288 atoms (16.7 Å), whose energies are given. The potential has no notion of charge. In PET-MAD the perfect supercell is slightly unstable: relaxed from small random shifts, its atoms end up to 0.16 Å from their sites, and its energy falls by 2.4 meV per atom, or 0.17 eV in all. The hops are those of the distorted supercell, with one of each kind standing for the rest. The interstitial can rest in several forms. Form A is at (0.07, 0.26, 0.22), with 1 W at 1.92 Å and 1 O at 1.44 Å. Form B, which is 0.14 eV higher, is at (0.12, 0.33, 0.10), with 1 W at 1.90 Å and 1 O at 1.45 Å. Form C, which is 0.57 eV higher, is at (0.05, 0.66, 0.07), with 1 W at 1.92 Å and 1 O at 1.46 Å. Form D, which is 0.79 eV higher, is at (0.21, 0.29, 0.21), with 1 W at 1.93 Å and 1 O at 1.45 Å. Form E, which is 0.48 eV higher, is at (0.17, 0.53, 0.04), with 1 W at 1.90 Å and 1 O at 1.46 Å. Energies are counted from the interstitial's lowest form. The interstitial's lowest hops are one from form A to form B, in which 2 atoms move together, by 1.31 and 1.17 Å, with its saddle at 0.52 eV; one from form C to form C, in which 2 atoms move together, by 1.19 and 1.19 Å, at 0.65 eV; one from form E to form E, in which 2 atoms move together, by 1.22 and 1.22 Å, at 0.71 eV; one from form E to form C, in which 2 atoms move together, by 1.22 and 1.19 Å, at 0.72 eV; another from form E to form E, in which 2 atoms move together, by 1.22 and 1.22 Å, at 0.72 eV. Of 23 candidate hops, 14 were followed to a saddle. The search dropped 3 of the 23 beforehand, for lying over about 5 eV halfway or for sliding to another resting place. As the potential relaxes them, without DFT, the hops that it followed to a saddle cross the crystal along c at 0.79 eV, which fails a check and may be far off. That figure doesn't count as a value. As the potential relaxes it, a form of the interstitial has equivalent places 0.5 Å apart, which the search counts as one. No saddle was sought for the step between them, so if the path needs that step, the barrier may be higher. Every barrier, place, length and energy here, but the perfect crystal's, comes from structures that the learned potential relaxed and DFT didn't. The potential's own figures are also in doubt, since the interstitial's forms shift against each other by 0.36 eV between supercells of 72 and 288 atoms. Within one search, any second potential only recalculates the energies, with no atom moved, and its figures aren't given here.", "The remaining notes are on the crystal's structure and ground state.", "The crystal lies 15 meV per atom above another structure of this formula, a measured one (COD 2106293) in space group P-1."]}, "run_times": {"this_calculation": ["The learned potential PET-MAD, relaxations and nudged elastic bands for an interstitial's hops, then single points of the smaller cell in PET-OMat (73 atoms, at least 14 paths, minima and saddles relaxed again with 289 atoms): 4.4 h on 16 vCPUs (AMD EPYC)."]}}